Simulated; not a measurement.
{"material": "WS₂ on PdSe₂", "family": "stacked monolayers of transition-metal dichalcogenides", "design": {"first": "PdSe2", "second": "WS2"}, "what": "The band offsets of one monolayer on another. The barrier for an electron is the second sheet's conduction edge less the first's, and for a hole the first's valence edge less the second's. Where a sheet's two faces are of different elements, the one named last faces the other sheet. A polar sheet's free structure may be given either way up. No sheet's stability was tested. Structures are Cartesian, in Å.", "method": "Each free sheet is relaxed in r²SCAN+rVV10 within its structure type, after a rough relaxation in PBEsol. Its band edges against the vacuum are HSE06's, with r²SCAN's shift by spin–orbit coupling. A slightly strained common cell, relaxed in r²SCAN+rVV10, adds the dipole that joining makes. It stands for a twisted or incommensurate stack, on which the spacing and binding depend. The sheets' mixing of states and screening of each other are left out, as are excitons, and an alloy is one ordered cell. All is in VASP, without spin polarisation.", "check_against_measurements": {"summary": "Five measured barriers for electrons, all between dichalcogenides of Mo, W or Pt, were missed by 0.07 eV on average, and the difference between two that share a sheet by 0.13 eV, against 0.29 for predicting no change. Three are differences of excitons' energies that neglect their binding, so are probably too small (Baranowski 2017, Catanzaro 2023, Zhao 2024), one is converted from a valence offset (Li 2021, with Goryca 2019's gaps), and the only one from tunnelling spectra was missed by 0.26 eV (Zhang 2025). No polar sheet, no sheet of Zr, Hf or Pd, and no gap or binding energy was checked.", "properties": {"barrier for electrons": {"bar": "missed, with only five measured junctions and four independent changes, where it asks for six of each (their error in a change was 0.13 eV, against 0.29 for predicting none)", "least_change_taken_as_resolved": "0.3 eV"}}, "failed": {"barrier for holes": "an error in a change of 1.12 eV, against a bar of 0.35 and 1.07 for predicting no change, mostly through three doubtful measurements among nine"}}, "caution": "Some of these results are doubtful; see the notes after them.", "first": {"name": "PdSe2", "formula": "PdSe2", "structure_type": "pentagons, like PdSe₂", "edges_against_the_facing_vacuum_eV": {"r2SCAN": {"valence": -5.602, "conduction": -3.962}, "HSE06": {"valence": -6.01, "conduction": -3.734}, "HSE06_with_spin_orbit_shift": {"valence": -6.001, "conduction": -3.749}}, "edges_in_this_cell's_zone": ["0.42 Å⁻¹ from Γ", "0.58 Å⁻¹ from Γ"], "gap_eV": 2.252, "least_direct_gap_eV": 2.351, "vacuum_rise_from_far_to_facing_side_eV": 0.0, "before_relaxing": {"symbols": ["Pd", "Pd", "Se", "Se", "Se", "Se"], "cell": [[5.7498, 0.0, 0.0], [0.0, 5.8793, 0.0], [0.0, 0.0, 15.3986]], "positions": [[0.0, 0.0, 7.6993], [2.8749, 2.93965, 7.6993], [2.242422, -0.67612, 7.0], [-2.242422, 0.67612, 8.3986], [0.632478, 2.26353, 7.0], [-0.632478, -2.26353, 8.3986]]}, "relaxed": {"symbols": ["Pd", "Pd", "Se", "Se", "Se", "Se"], "cell": [[5.646176, 0.0, 0.0], [0.0, 5.847984, 0.0], [0.0, 0.0, 15.520992]], "positions": [[0.0, 0.0, 7.760496], [2.823088, 2.923992, 7.760496], [2.21653, 5.15414, 7.0], [3.429645, 0.693845, 8.520992], [0.606557, 2.230148, 7.0], [5.039618, 3.617837, 8.520992]]}}, "second": {"name": "WS2", "formula": "WS2", "structure_type": "trigonal prisms, like MoS₂", "edges_against_the_facing_vacuum_eV": {"r2SCAN": {"valence": -5.894, "conduction": -3.929}, "HSE06": {"valence": -6.093, "conduction": -3.777}, "HSE06_with_spin_orbit_shift": {"valence": -5.878, "conduction": -3.834}}, "edges_in_this_cell's_zone": ["K", "K"], "gap_eV": 2.044, "least_direct_gap_eV": 2.044, "vacuum_rise_from_far_to_facing_side_eV": -0.0, "before_relaxing": {"symbols": ["S", "W", "S"], "cell": [[3.1702, 0.0, 0.0], [-1.5851, 2.745474, 0.0], [0.0, 0.0, 17.166287]], "positions": [[0.0, 1.830316, 7.0], [0.0, 0.0, 8.583144], [0.0, 1.830316, 10.166287]]}, "relaxed": {"symbols": ["S", "W", "S"], "cell": [[3.173337, 0.0, 0.0], [-1.586668, 2.74819, 0.0], [0.0, 0.0, 17.126216]], "positions": [[-0.0, 1.832127, 7.0], [-0.0, 0.0, 8.563108], [-0.0, 1.832127, 10.126216]]}}, "alignment": "type I, with both carriers lowest in WS₂", "barriers_from_first_into_second_eV": {"electron": -0.057, "hole": -0.151}, "stack": {"principal_strains": [[0.0108, -0.0151], [0.0158, -0.0105]], "spacing_A": 3.328, "rigid_binding_meV_per_A2": 15.64, "rise_of_second_sheet_by_the_dipole_eV": 0.028, "before_relaxing": {"symbols": ["Pd", "Pd", "Se", "Se", "Se", "Se", "Pd", "Pd", "Se", "Se", "Se", "Se", "Pd", "Pd", "Se", "Se", "Se", "Se", "Pd", "Pd", "Se", "Se", "Se", "Se", "S", "W", "S", "S", "W", "S", "S", "W", "S", "S", "W", "S", "S", "W", "S", "S", "W", "S", "S", "W", "S", "S", "W", "S", "S", "W", "S", "S", "W", "S", "S", "W", "S", "S", "W", "S", "S", "W", "S", "S", "W", "S", "S", "W", "S"], "cell": [[11.367236, 0.0, 0.0], [0.22147, 11.567377, 0.0], [0.0, 0.0, 21.986208]], "positions": [[0.0, 0.0, 7.760496], [2.897177, 2.891844, 7.760496], [2.328825, 5.097473, 7.0], [3.465527, 0.686217, 8.520992], [0.652809, 2.205629, 7.0], [5.141544, 3.578061, 8.520992], [0.110735, 5.783688, 7.760496], [3.007912, 8.675532, 7.760496], [2.439561, 10.881161, 7.0], [3.576262, 6.469905, 8.520992], [0.763544, 7.989317, 7.0], [5.252279, 9.361749, 8.520992], [5.683618, 0.0, 7.760496], [8.580794, 2.891844, 7.760496], [8.012443, 5.097473, 7.0], [9.149144, 0.686217, 8.520992], [6.336426, 2.205629, 7.0], [10.825161, 3.578061, 8.520992], [5.794353, 5.783688, 7.760496], [8.69153, 8.675532, 7.760496], [8.123178, 10.881161, 7.0], [9.25988, 6.469905, 8.520992], [6.447162, 7.989317, 7.0], [10.935897, 9.361749, 8.520992], [9.794198, 7.367478, 14.986208], [11.081832, 8.652743, 13.4231], [9.794198, 7.367478, 11.859992], [8.977323, 4.282845, 14.986208], [10.264957, 5.568109, 13.4231], [8.977323, 4.282845, 11.859992], [8.160449, 1.198211, 14.986208], [9.448083, 2.483475, 13.4231], [8.160449, 1.198211, 11.859992], [7.565045, 9.680954, 14.986208], [8.852679, 10.966218, 13.4231], [7.565045, 9.680954, 11.859992], [6.74817, 6.59632, 14.986208], [8.035804, 7.881584, 13.4231], [6.74817, 6.59632, 11.859992], [5.931296, 3.511686, 14.986208], [7.21893, 4.796951, 13.4231], [5.931296, 3.511686, 11.859992], [5.114421, 0.427052, 14.986208], [6.402055, 1.712317, 13.4231], [5.114421, 0.427052, 11.859992], [4.519017, 8.909795, 14.986208], [5.806651, 10.19506, 13.4231], [4.519017, 8.909795, 11.859992], [3.702142, 5.825161, 14.986208], [4.989776, 7.110426, 13.4231], [3.702142, 5.825161, 11.859992], [2.885268, 2.740528, 14.986208], [4.172902, 4.025792, 13.4231], [2.885268, 2.740528, 11.859992], [2.289864, 11.223271, 14.986208], [3.356028, 0.941158, 13.4231], [2.289864, 11.223271, 11.859992], [1.472989, 8.138637, 14.986208], [2.760623, 9.423901, 13.4231], [1.472989, 8.138637, 11.859992], [0.656115, 5.054003, 14.986208], [1.943749, 6.339268, 13.4231], [0.656115, 5.054003, 11.859992], [11.206476, 1.969369, 14.986208], [1.126874, 3.254634, 13.4231], [11.206476, 1.969369, 11.859992], [10.611072, 10.452112, 14.986208], [0.31, 0.17, 13.4231], [10.611072, 10.452112, 11.859992]]}, "relaxed": {"symbols": ["Pd", "Pd", "Se", "Se", "Se", "Se", "Pd", "Pd", "Se", "Se", "Se", "Se", "Pd", "Pd", "Se", "Se", "Se", "Se", "Pd", "Pd", "Se", "Se", "Se", "Se", "S", "W", "S", "S", "W", "S", "S", "W", "S", "S", "W", "S", "S", "W", "S", "S", "W", "S", "S", "W", "S", "S", "W", "S", "S", "W", "S", "S", "W", "S", "S", "W", "S", "S", "W", "S", "S", "W", "S", "S", "W", "S", "S", "W", "S"], "cell": [[11.367236, 0.0, 0.0], [0.22147, 11.567377, 0.0], [0.0, 0.0, 21.995902]], "positions": [[0.0043, 0.00014, 7.790083], [2.890418, 2.894699, 7.784151], [2.324181, 5.108282, 7.0], [3.464935, 0.673235, 8.547023], [0.661936, 2.20954, 7.02047], [5.122767, 3.573044, 8.522732], [0.112375, 5.786489, 7.790504], [3.007177, 8.681296, 7.7851], [2.44067, 10.895665, 7.0121], [3.567698, 6.460981, 8.530168], [0.776653, 7.993732, 7.014293], [5.251443, 9.356522, 8.532216], [5.689976, 0.003065, 7.787915], [8.577184, 2.891817, 7.791767], [8.012359, 5.107218, 7.006989], [9.15148, 0.665895, 8.544554], [6.35229, 2.208042, 7.013542], [10.813327, 3.57493, 8.543063], [5.797409, 5.787581, 7.787439], [8.690675, 8.675192, 7.792396], [8.125265, 10.890383, 7.006745], [9.249775, 6.449497, 8.553797], [6.465478, 7.992538, 7.009787], [10.932254, 9.349945, 8.547233], [9.793689, 7.365334, 14.985895], [11.084047, 8.660005, 13.42873], [9.799131, 7.370722, 11.869207], [8.980089, 4.281671, 14.987596], [10.266508, 5.573587, 13.423707], [8.975712, 4.279238, 11.863261], [8.161285, 1.196294, 14.992069], [9.448736, 2.489118, 13.428461], [8.153327, 1.200603, 11.87516], [7.564022, 9.67753, 14.986223], [8.850269, 10.972974, 13.429054], [7.56556, 9.680227, 11.859419], [6.75028, 6.596854, 14.988804], [8.035717, 7.888088, 13.423141], [6.745981, 6.593277, 11.860737], [5.932918, 3.510581, 14.995902], [7.221439, 4.805036, 13.432027], [5.938365, 3.509346, 11.88335], [5.111597, 0.421857, 14.988165], [6.401587, 1.718031, 13.436132], [5.116759, 0.426271, 11.864874], [4.519111, 8.908721, 14.990325], [5.807047, 10.199645, 13.425606], [4.510434, 8.905555, 11.877131], [3.701573, 5.821716, 14.993576], [4.99131, 7.114634, 13.432607], [3.706459, 5.815656, 11.883779], [2.882203, 2.735438, 14.987003], [4.174961, 4.027588, 13.434989], [2.886536, 2.738819, 11.862251], [2.290145, 11.222531, 14.98977], [3.355044, 0.944748, 13.424018], [2.284695, 11.216999, 11.866345], [1.471822, 8.134904, 14.990592], [2.757026, 9.428891, 13.432239], [1.474438, 8.136466, 11.862891], [0.654941, 5.050882, 14.986031], [1.943698, 6.344949, 13.429931], [0.658337, 5.054395, 11.862025], [11.206929, 1.968835, 14.988336], [1.126501, 3.259498, 13.423524], [11.205589, 1.960081, 11.865857], [10.608614, 10.45044, 14.989945], [0.309712, 0.175384, 13.431487], [10.608221, 10.454488, 11.871273]]}}, "notes_on_the_results": {"warnings": ["One barrier is too near zero for this method to settle the type of alignment."]}, "run_times": ["r²SCAN+rVV10 relaxation of a free sheet in VASP, on 6×6 k-points (6 atoms): 1,271 s on 16 vCPUs (Intel Xeon).", "r²SCAN and HSE06 bands of a free sheet in VASP, on 8×8 k-points (6 atoms): 266 s on 16 vCPUs (AMD EPYC).", "r²SCAN bands of a free sheet with spin–orbit coupling in VASP, on 16×16 k-points (6 atoms): 505 s on 16 vCPUs (AMD EPYC).", "r²SCAN+rVV10 relaxation of a free sheet in VASP, on 10×10 k-points (3 atoms): 177 s on 16 vCPUs (AMD EPYC).", "r²SCAN and HSE06 bands of a free sheet in VASP, on 18×18 k-points (3 atoms): 328 s on 16 vCPUs (AMD EPYC).", "r²SCAN bands of a free sheet with spin–orbit coupling in VASP, on 36×36 k-points (3 atoms): 400 s on 16 vCPUs (AMD EPYC).", "r²SCAN+rVV10 search for the stack's spacing in VASP, on 2×2 k-points (69 atoms): 574 s on 60 vCPUs (AMD EPYC).", "r²SCAN+rVV10 relaxation of the stack in VASP, on 2×2 k-points (69 atoms): 1,216 s on 60 vCPUs (AMD EPYC).", "r²SCAN+rVV10 energy and dipole of the stack in VASP, on 2×2 k-points (69 atoms): 3,902 s on 60 vCPUs (AMD EPYC).", "r²SCAN+rVV10 energy and dipole of the stack's lower sheet in VASP, on 2×2 k-points (24 atoms): 115 s on 60 vCPUs (Intel Xeon).", "r²SCAN+rVV10 energy and dipole of the stack's upper sheet in VASP, on 2×2 k-points (45 atoms): 1,194 s on 60 vCPUs (AMD EPYC)."]}